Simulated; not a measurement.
{"formula": "SmAlO3", "space_group": "Pnma", "property": "the elastic constants, and the bulk, shear and Young's moduli, in HSE06", "method": {"name": "small strains in HSE06, starting from the crystal as relaxed in HSE06", "program": "dft", "run_in": "HSE06", "as_run": ["The DFT code strained the relaxed crystal in HSE06. Its stresses are corrected for a coarse k-mesh by runs of r²SCAN."], "in_general": "The crystal is relaxed in HSE06, with D3 dispersion if its ground state is in HSE06+D3 or has layers, chains or molecules, and strained slightly along each independent direction, in its magnetic order. Each cell's atoms are relaxed on a coarse k-mesh, and r²SCAN's change of stress on a fine one corrects for that, except in magnetic, correlated or nearly gapless insulators. The moduli are Hill's means at 0 K. The DFT code relaxes the crystal and each strained cell's atoms, and gives the stresses. Our own scripts combine them and fit the constants.", "caveats": ["Our PAW files hold the 4f electrons of Sm in the core, as those of a trivalent ion, so its 4f moments and levels are left out unless a method treats that shell by name."]}, "notes": ["The DFT code strained the relaxed crystal in HSE06. Its stresses are corrected for a coarse k-mesh by runs of r²SCAN."], "structure": {"cell": {"a": 5.299, "b": 7.46, "c": 5.271}, "sites": [["Sm", "4c", 0.0337, 0.25, 0.492], ["Al", "4a", 0, 0, 0], ["O", "4c", 0.4879, 0.25, 0.5692], ["O", "8d", 0.2199, 0.537, 0.7207]], "relaxed_in": "HSE06", "starting_structure": "a measured one from the Crystallography Open Database"}, "values": {"bulk_modulus_in_HSE06_in_GPa": 198, "shear_modulus_in_HSE06_in_GPa": 124, "Young's_modulus_in_HSE06_in_GPa": 307}, "notes_on_the_results": {"notes": ["Elastic constants in GPa (atoms relaxed under strains of about 1%, x along a and y in the plane of a and b): C₁₁ = 302, C₁₂ = 113, C₁₃ = 115, C₂₂ = 340, C₂₃ = 152, C₃₃ = 402, C₄₄ = 150, C₅₅ = 103, C₆₆ = 156.", "A polycrystal, by Hill's mean: bulk modulus 198 GPa, shear modulus 124 GPa, Young's modulus 307 GPa, Poisson's ratio 0.24.", "Held at the hybrid's lattice and not its own, and with its atoms relaxed, r²SCAN gives a bulk modulus of 201 GPa and a shear modulus of 125 GPa."]}, "run_times": {"this_calculation": ["r²SCAN relaxation in a fixed cell for the elastic constants, 7 runs (20 atoms, 96 k-points): from 16 s (5 steps) to 46 s (6 steps) on 16 vCPUs, summing to 3.5 min.", "HSE06 relaxation in a fixed cell for the elastic constants, 6 runs (20 atoms, 3×3×3 k-mesh, 4 steps): 91 s to 2.9 min each on 16 vCPUs, summing to 15 min.", "r²SCAN single point for the elastic constants, 12 runs (20 atoms): from 4 s (3×3×3 k-mesh) to 17 s (96 k-points) on 4 vCPUs, summing to 1.8 min.", "Together these used 5.0 vCPU-hours."]}}